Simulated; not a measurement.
{"formula": "Ti3AlC", "space_group": "Cmcm", "property": "surface energy and work function", "of": {"face": "(0 0 1)", "terminations": ["TiAl, with Ti at 1.83 Å beneath it as cut", "Ti, with C at 0.30 Å beneath it as cut"]}, "method": {"name": "r²SCAN on a slab", "program": "dft", "known_error": "In our r²SCAN tests, work functions were 0.2 eV too low on average and up to 0.7 (37 faces of 16 crystals), and five elements' mean surface energies within 21% of measurement; compounds' are untested."}, "notes": ["The surface stress is rough: in our test on one face of a metal, it went from 0.8 to 1.9 N/m with the mesh and the thickness.", "The cut breaks 23.8 Ti–Ti (2.96 to 3.06 Å), 17.8 Ti–Al (2.74 to 2.77 Å) and 5.9 Ti–C (2.16 Å) bonds per nm², for the two new faces together.", "The slab's two sides differ, so its energy and stress are their means, and any pair of numbers is in the order of the terminations.", "The slab is bare and stoichiometric. A learned potential (PET-OMat) chose its cut and starting positions, from which r²SCAN relaxed it, with its middle held. A reconstruction may have been missed, and no other thickness was tried."], "structure": {"cell": {"a": 3.11, "b": 10.825, "c": 8.527}, "sites": [["Ti", "4c", 0, 0.0335, 0.25], ["Ti", "8f", 0, 0.3728, 0.0354], ["Al", "4c", 0, 0.7502, 0.25], ["C", "4a", 0, 0, 0]], "relaxed_in": "r²SCAN", "starting_structure": "a calculated one from the Open Quantum Materials Database", "slab": {"atoms": 20, "thickness_A": 17.1, "surface_cell": {"a": 3.11, "b": 5.63, "gamma": 74.0}}}, "values": {"mean_surface_energy_J_per_m2": 2.17, "work_function_eV": [4.09, 3.82], "mean_tensile_surface_stress_averaged_over_directions_N_per_m": 2.4, "outer_atoms_move_out_from_slab_middle_A": [{"Ti": -0.16, "Al": 0.12}, {"Ti": -0.04}]}, "ground_state": {"method": "r²SCAN", "program": "dft", "energy_above_hull_meV_per_atom": 0, "magnetic_order": "none"}, "run_times": {"this_property": ["The learned potential PET-OMat, first guess at the structure, which DFT may not use (10 atoms): 7 s on 4 vCPUs (AMD EPYC).", "The learned potential PET-OMat, screening and relaxations of candidate slabs, 3 runs (at most 112 atoms): from 38 s (1 face) to 6.1 min (14 faces) on 16 vCPUs, summing to 7.5 min.", "r²SCAN relaxation in a fixed cell, 5 runs (cell with vacuum): from 25 s (20 atoms, 84 k-points, 4 steps) to 84 s (30 atoms, 48 k-points, 6 steps) on 16 vCPUs (AMD EPYC), summing to 4.3 min.", "r²SCAN single point, 8 runs: from 19 s (10 atoms, 1,512 k-points) to 1.7 min (30 atoms, 108 k-points, cell with vacuum) on 16 vCPUs (AMD EPYC), summing to 6.7 min.", "Together these used 4.9 vCPU-hours.", "These runs were for 5 cuts of its faces together."]}}